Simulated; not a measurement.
{"material": "Cu₁₀Sn₃ with Zn on 2 of 6 Sn sites", "family": "alloyed compounds of solder joints and wire bonds", "design": {"compound": "Cu10Sn3", "pad_additive": "none", "pad_percent": 30, "solder_additive": "Zn", "solder_percent": 40}, "formula": "Cu10Sn2Zn", "started_from": "a measured structure of the plain compound (Brandon et al., Acta Crystallographica B 31, 774, 1975; Crystallography Open Database 2106488)", "space_group_of_that_start": "P6_3", "method": "r²SCAN, at 0 K, with the cell and atoms relaxed and without spin–orbit coupling", "check_against_measurements": {"summary": "For plain compounds the change of volume passed its check against diffraction, where differences between two missed by 1.6 percentage points (root mean square, 106 crystals), or 2.1 for those of Fe and Co (19). So did an additive's effect on it in alloys without Fe or Co, missing by 0.8 in 10 series. The heat was compared with calorimetry on 52 crystals, and on 11 additions, whose effects it missed by 3.7 kJ for each mole of atoms, against a bar of 2.5, and the energy above rivals is unchecked.", "properties": {"change of volume": {"bar": "missed, with an error in an additive's effect of 1.01 percentage points in alloys with Fe or Co, the only ones that missed, against a bar of 1 and 1.7 for predicting no change", "least_change_taken_as_resolved": "2.2 percentage points"}, "heat of reaction": {"bar": "missed, with an error in a change of 11 kJ for each mole of atoms, against a bar of 8 and 27 for predicting no change", "least_change_taken_as_resolved": "11.1 kJ/mol of atoms"}}}, "warnings": "The compound is in the lowest of the ordered structures that were tried, which isn't always the one that is known, and it may form only when hot or under pressure. Most measured compounds of Cu, Ni, Fe and Co give out more heat than is calculated, so a positive heat needn't mean that one doesn't form. The rivals are the elements and a list of binary compounds, calculated in the same way, with no solid solutions or ternary compounds. Phonons aren't tested.", "volume_change_on_forming_from_the_solid_elements_percent": -6.08, "heat_of_formation_kJ_per_mole_of_atoms": -0.78, "energy_above_its_rivals_kJ_per_mole_of_atoms": 2.37, "rivals_lowest_mixture_by_shares_of_the_atoms": {"Cu": 0.538, "CuSn": 0.308, "CuZn": 0.154}, "largest_move_of_an_atom_on_relaxing_angstrom": 0.16, "largest_strain_of_the_cells_shape_percent": 1.6, "passes_the_test_of_stability": true, "test_of_stability": "On relaxing, no atom moves by over 0.6 Å and the cell's shape strains by at most 12%. The crystal also lies at most 5 kJ for each mole of atoms above its rivals, or, if the compound without additives already lies above its own rivals, at most 5 kJ more than that.", "volume_cubic_angstrom_per_atom": 13.29, "density_g_per_cm3": 9.018, "structure_before_relaxing": {"cell_angstrom": [[7.1939, 0.0, 0.0], [0.0, 7.718, 0.0], [-3.5969, 0.0, 6.2301]], "symbols": ["Cu", "Cu", "Cu", "Cu", "Cu", "Cu", "Cu", "Cu", "Cu", "Cu", "Cu", "Cu", "Cu", "Cu", "Cu", "Cu", "Cu", "Cu", "Cu", "Cu", "Sn", "Sn", "Zn", "Sn", "Sn", "Zn"], "fractional_positions": [[-0.0, 0.0, 0.0], [0.0, 0.5, -0.0], [0.33333, 0.9323, 0.66667], [0.66667, 0.4323, 0.33333], [0.33333, 0.596, 0.66667], [0.66667, 0.096, 0.33333], [0.33333, 0.2673, 0.66667], [0.66667, 0.7673, 0.33333], [0.0179, 0.4378, 0.3528], [0.6651, 0.9378, 0.0179], [0.6472, 0.4378, 0.6651], [0.9821, 0.9378, 0.6472], [0.3349, 0.4378, 0.9821], [0.3528, 0.9378, 0.3349], [0.035, 0.1054, 0.3574], [0.6776, 0.6054, 0.035], [0.6426, 0.1054, 0.6776], [0.965, 0.6054, 0.6426], [0.3224, 0.1054, 0.965], [0.3574, 0.6054, 0.3224], [0.02, 0.7723, 0.32], [0.7, 0.2723, 0.02], [0.68, 0.7723, 0.7], [0.98, 0.2723, 0.68], [0.3, 0.7723, 0.98], [0.32, 0.2723, 0.3]]}, "structure_after_relaxing": {"cell_angstrom": [[7.1142, 0.0, 0.0628], [0.0, 7.7967, 0.0], [-3.5026, 0.0, 6.1989]], "symbols": ["Cu", "Cu", "Cu", "Cu", "Cu", "Cu", "Cu", "Cu", "Cu", "Cu", "Cu", "Cu", "Cu", "Cu", "Cu", "Cu", "Cu", "Cu", "Cu", "Cu", "Sn", "Sn", "Zn", "Sn", "Sn", "Zn"], "fractional_positions": [[-0.00019, 0.01839, -8e-05], [0.00019, 0.51839, 8e-05], [0.33425, 0.93865, 0.66779], [0.66575, 0.43865, 0.33221], [0.33438, 0.59866, 0.66793], [0.66562, 0.09866, 0.33207], [0.3424, 0.26866, 0.66057], [0.6576, 0.76866, 0.33943], [0.04073, 0.43152, 0.35843], [0.66759, 0.9304, 0.01791], [0.64538, 0.44507, 0.6689], [0.95927, 0.93152, 0.64157], [0.33241, 0.4304, 0.98209], [0.35462, 0.94507, 0.3311], [0.04068, 0.10584, 0.35838], [0.66789, 0.60676, 0.01802], [0.64523, 0.09225, 0.66873], [0.95932, 0.60584, 0.64162], [0.33211, 0.10676, 0.98198], [0.35477, 0.59225, 0.33127], [0.01827, 0.76865, 0.3156], [0.71402, 0.26859, 0.02303], [0.66906, 0.76867, 0.6988], [0.98173, 0.26865, 0.6844], [0.28598, 0.76859, 0.97697], [0.33094, 0.26867, 0.3012]]}, "additives_sites": "One ordered arrangement, the lowest that the learned potential PET-MAD found on relaxing candidates. It also gave the starting volume.", "unused_percentage": "Where the design's additive is \"none\", nothing is added, and the percentage beside it has no effect.", "run_times": ["search of arrangements with the learned potential PET-MAD (26 atoms): 35 s on 16 vCPUs (AMD EPYC).", "r²SCAN relaxation of the cell, 2 runs (26 atoms): 1,408 to 1,904 s each on 16 vCPUs (Intel Xeon).", "r²SCAN bands in the DFT code (26 atoms): 373 s on 16 vCPUs (AMD EPYC)."]}